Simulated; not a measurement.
{"formula": "Sb3O4F", "space_group": "P2/c", "property": "a calculation that gave no result", "of": {"calculation": "band gap's change with temperature"}, "method": {"name": "the non-adiabatic theory of Allen, Heine and Cardona, with r²SCAN's electrons and harmonic phonons from displaced atoms in a supercell", "program": "VASP 6.6.1, and our DFT code for the ground state and the response to a field"}, "notes": ["The remaining notes are on the crystal's structure and ground state.", "The gap in r²SCAN is typically 20 to 30% too narrow, by our tests."], "caution": "The crystal's structure or ground state is in some doubt; see the notes after the results.", "structure": {"cell": {"a": 9.475, "b": 5.047, "c": 5.517, "beta": 89.67}, "sites": [["Sb", "2e", 0, 0.1892, 0.25], ["Sb", "4g", 0.3145, 0.2779, 0.6532], ["O", "4g", 0.1177, 0.095, 0.5862], ["O", "4g", 0.2397, 0.4344, 0.9533], ["F", "2f", 0.5, 0.4359, 0.25]], "relaxed_in": "r²SCAN", "starting_structure": "a calculated one from the Materials Project"}, "ground_state": {"method": "r²SCAN", "program": "our DFT code", "energy_above_hull_meV_per_atom": 15, "magnetic_order": "none"}, "notes_on_the_results": {"notes": ["In r²SCAN it has an imaginary phonon, of 3i meV, away from Γ, so there are no harmonic vibrations to average over. So soft a mode depends on the functional and the meshes, and needn't mean that the crystal distorts. That phonon's wave vector is (0.5, 0.25, 0.5), in the reciprocal axes of the cell that is given.", "The remaining notes are on the crystal's structure and ground state.", "Learned potentials relaxed some other structures of this formula and put them higher, and DFT didn't calculate them, so one may still be lower."]}, "run_times": {"this_calculation": ["Our DFT code, r²SCAN single point (16 atoms, 36 k-points): 12 s on 4 vCPUs (Intel Xeon).", "Our DFT code, r²SCAN DFPT permittivity and Born charges with their ground state (16 atoms, 36 k-points, further k-points of its own for the field's response): 54 s on 4 vCPUs (Intel Xeon 6975P-C).", "The learned potential PET-OMAD, relaxation, and quasi-harmonic phonons in supercells (16-atom unit cell): 2.3 min on 16 vCPUs (AMD EPYC).", "The learned potential PET-MAD, relaxation, and quasi-harmonic phonons in supercells (16-atom unit cell): 1.7 min on 16 vCPUs (Intel Xeon)."]}}